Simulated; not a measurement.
{"formula": "Rb2S", "space_group": "Pnma", "property": "relaxed structure and formation energy", "method": {"name": "r²SCAN+rVV10", "program": "dft", "known_error": "On compounds with a large volume per atom in our tests, it missed measured formation enthalpies by 0.06 eV per atom and volumes by 1.7% on average. Its competing phases and elements may have used any of our builds. Put on one zero, their energies agreed within 0.13 meV per atom in nine of ten, but about one magnetic run in fifty ended in another state."}, "notes": ["A learned potential took the relaxation's first steps, and DFT finished it. No distortion of lower symmetry was looked for, except any that an order of spins or orbitals brings, so the crystal may be unstable against one.", "The hull is built from a list of measured and predicted phases of these elements, in the same method. Most of those were relaxed by a learned potential and then loosely by DFT, which in a few left the potential's cell as it was.", "A label such as Rb1 counts that element's sites, in the structure's order.", "The formation energy is relative to bcc Rb and orthorhombic S₈.", "The gap in r²SCAN+rVV10 is typically 20 to 30% too narrow, by our tests."], "values": {"formation_energy_eV_per_atom": -1.228, "energy_above_hull_meV_per_atom": 0, "cohesive_energy_eV_per_atom": 2.81, "band_gap_eV": 2.61, "gap_is_direct": true, "least_direct_gap_eV": 2.61, "density_g_per_cm3": 3.3, "volume_Å3_per_atom": 34.08, "magnetic_order": "none", "dimensions_of_bonding": 3, "is_polar": false, "nearest_neighbours_Å": {"Rb–S": 3.22}, "neighbours": {"Rb1": "5 S (1 at 3.37, 2 at 3.43 and 2 at 3.78 Å) and 4 Rb (2 at 3.80 and 2 at 3.82 Å)", "Rb2": "4 S (1 at 3.22, 2 at 3.24 and 1 at 3.30 Å) [RbS₄ tetrahedron, angles 98 to 119°]", "S": "9 Rb at 3.22 to 3.78 Å"}, "lowest_mixture_of_other_formulas": [{"formula": "Rb2S2", "space_group": "P-62m", "share_of_atoms": 0.533, "formation_energy_eV_per_atom": -1.103, "structure_is_from": "the Materials Project"}, {"formula": "Rb6S", "space_group": "P-31m", "share_of_atoms": 0.467, "formation_energy_eV_per_atom": -0.463, "structure_is_from": "Alexandria"}], "energy_above_that_mixture_meV_per_atom": -424}, "measured": ["Measured on Rb2S (Fm-3m): cohesive energy 2.75 eV per atom (heats of formation).", "Measured on Rb2S (Fm-3m): cohesive energy 191.1 kcal/mol (experimental atomization energy per formula unit).", "Measured on Rb2S (C1, Fm-3m): density 2.912 g/cm³.", "Measured on Rb2S (cubic, Fm-3m): density 2.91 g/cm³ (298 K).", "Measured on Rb2S (Fm-3m): density 2.912 g/cm³ (given as specific gravity).", "Measured on Rb2S (Fm-3m): formation enthalpy -361 kJ/mol (298 K).", "Measured on Rb2S (Fm-3m): formation enthalpy -362 kJ/mol (298 K, thermochemical tables).", "Measured on Rb2S (Fm-3m): formation enthalpy -361 kJ/mol, or -1.25 eV/atom (298 K).", "Measured on Rb2S (Fm-3m): volume 37.31 Å³/atom (diffraction)."], "structure": {"cell": {"a": 8.141, "b": 5.066, "c": 9.916}, "sites": [["Rb", "4c", 0.0254, 0.25, 0.1759], ["Rb", "4c", 0.1501, 0.25, 0.5743], ["S", "4c", 0.2473, 0.25, 0.889]], "relaxed_in": "r²SCAN+rVV10", "before_relaxation": {"source": "a calculated one from the Materials Project", "space_group": "Pnma", "cell": {"a": 8.306, "b": 5.1, "c": 10.013}, "sites": [["Rb", "4c", 0.0225, 0.25, 0.1717], ["Rb", "4c", 0.1465, 0.25, 0.5751], ["S", "4c", 0.2483, 0.25, 0.8887]]}}, "notes_on_the_results": {"notes": ["Another structure of this formula, a measured one (COD 9009068) in space group Fm-3m, lies 1 meV per atom above the crystal, which counts as a tie, and its volume is about 13% larger.", "The relaxed crystal is itself among the listed phases, one from the Materials Project, and the Materials Project or the COD lists a sample in its space group.", "No moments survive from a start with parallel spins.", "The band gap is direct, at Γ."]}, "run_times": {"relaxation_and_ground_state": ["r²SCAN+rVV10 single point, 2 runs (12 atoms): 8 s (24 k-points, spin-polarised) and 12 s (108 k-points) on 4 vCPUs (Intel Xeon 6975P-C).", "r²SCAN+rVV10 relaxation (12 atoms, 24 k-points, 6 steps): 17 s on 4 vCPUs (Intel Xeon 6975P-C).", "r²SCAN+rVV10 single point with band energies, 2 runs (12 atoms, 24 k-points): 8 s (bands at 4 k-points) and 18 s (bands at 54 k-points) on 4 vCPUs (Intel Xeon 6975P-C).", "Together these used 4.2 vCPU-minutes."]}}